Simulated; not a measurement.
{"formula": "YMg14Zr", "space_group": "P-6m2", "property": "plasma frequency and Fermi velocity", "method": {"name": "r²SCAN", "program": "The DFT code and BoltzTraP2 26.3.1", "known_error": "In our tests on 28 metals, its plasma frequencies missed the measured ones by 13% in the median and were mostly too high, most of all in the magnets Fe and FeSn, at 1.7 and 2.6 times the measured."}, "notes": ["BoltzTraP2 interpolated the bands from 2156 irreducible k-points. The sums over the Fermi surface are at 300 K, without spin–orbit coupling. The plasma frequency is Drude's, unscreened. All electrons are taken to have one mean free path λ, which isn't calculated. Correlations that make electrons heavier are left out.", "These are the figures of the magnetic order that is given, and can change much with that order.", "The remaining notes are on the crystal's structure and ground state.", "r²SCAN can give a metal moments that are too large, or that the real one lacks, and can choose the wrong order."], "caution": "The crystal's structure or ground state is in some doubt; see the notes after the results.", "values": {"plasma_frequency_eV": 3.58, "rms_fermi_velocity_1e5_m_per_s": 4.44, "resistivity_times_mean_free_path_1e-16_ohm_m2": 18.9, "lowest_plasma_frequency_eV": 3.11, "highest_plasma_frequency_eV": 3.79, "resistivity_times_mean_free_path_along_best_axis_1e-16_ohm_m2": 17.4, "resistivity_times_mean_free_path_along_worst_axis_1e-16_ohm_m2": 22.9, "spin_polarisation_of_current_percent": -9}, "structure": {"cell": {"a": 6.501, "c": 10.23}, "sites": [["Y", "1a", 0, 0, 0], ["Mg", "2h", "1/3", "2/3", 0.2449], ["Mg", "3j", 0.5051, 0.4949, 0], ["Mg", "3k", 0.5014, 0.4986, 0.5], ["Mg", "6n", 0.8336, 0.1664, 0.2562], ["Zr", "1b", 0, 0, 0.5]], "relaxed_in": "r²SCAN", "starting_structure": "a calculated one from the Alexandria database"}, "ground_state": {"method": "r²SCAN", "program": "dft", "energy_above_hull_meV_per_atom": 65, "magnetic_order": "ferromagnetic", "kind_of_order_is_decided_in_this_method": false}, "notes_on_the_results": {"notes": ["The plasma frequency is 3.79 eV in the ab plane and 3.11 along c, with a root mean square of 3.58.", "The resistivity times λ is 17.4 × 10⁻¹⁶ Ω m² in the ab plane and 22.9 along c, with a harmonic mean of 18.9.", "The mean plasma frequency is 2.41 eV for the majority spin and 2.65 eV for the minority spin, which add in squares. In these sums the two spins have 0.32 and 0.26 states per eV and atom, with root-mean-square velocities of 4.05 and 4.86 × 10⁵ m/s. With one relaxation time, the current's spin polarisation is 9%, in favour of the minority spin.", "The remaining notes are on the crystal's structure and ground state.", "Another structure of this formula, one from the Materials Project in space group Amm2, lies 6 meV per atom below the crystal.", "The magnetic order is undecided, since the lowest states are too close to rank with confidence."]}, "run_times": {"this_property": ["r²SCAN single point with band energies, 13 runs (16 atoms, 800 k-points, spin-polarised): from 51 s (bands at 120 k-points) to 4.1 min (bands at 320 k-points) on 16 vCPUs, summing to 30 min.", "BoltzTraP2, band interpolation and Boltzmann transport, 6 runs (16 atoms): from 3 s (19 bands, 24 irreducible k-points) to 56 s (20 bands, 2,156 irreducible k-points) on 4 vCPUs (AMD EPYC), summing to 91 s.", "Together these used 8.0 vCPU-hours."]}}